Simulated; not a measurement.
{"formula": "CuFeRh4S8", "space_group": "F-43m", "property": "magnetic ordering temperature, exchange couplings and magnons", "method": {"name": "r²SCAN linear response, with a classical Monte Carlo", "program": "The DFT code and UppASD 6.0.2"}, "notes": ["The spins are turned slightly, with all the electrons free to relax, and the energy is mapped on E = −Σ J e·e over pairs of unit vectors, so a positive J favours parallel spins.", "The Curie–Weiss temperature is much rougher than an ordering temperature, and can have the wrong sign where couplings compete.", "A coupling's neighbours are the number of such pairs that an atom of its first site has, on average.", "With the same couplings, quantum spins S would have mean-field and Curie–Weiss temperatures (S + 1)/S times as large as these classical ones.", "The remaining notes are on the crystal's structure and ground state.", "r²SCAN's large moments can open a gap in a chalcogenide or pnictide of Fe, Co or Ni that is really a metal, as FeSe is, though a real gap may also be over twice as wide.", "r²SCAN can choose the wrong magnetic order, or give one to a crystal that really has none."], "caution": "Some of these results are doubtful; see the notes after them.", "structure": {"cell": {"a": 9.854}, "sites": [["Cu", "4a", 0, 0, 0], ["Fe", "4c", 0.25, 0.25, 0.25], ["Rh", "16e", 0.6265, 0.6265, 0.6265], ["S", "16e", 0.3837, 0.3837, 0.3837], ["S", "16e", 0.8648, 0.8648, 0.8648]], "relaxed_in": "r²SCAN", "starting_structure": "a calculated one from the Materials Project"}, "values": {"neel_temperature_K": 77, "mean_field_temperature_K": 104, "curie_weiss_temperature_K": -112, "model_keeps_the_order": true, "magnon_bandwidth_meV": 12, "mean_spins_with_what_they_induce_μB": {"Fe": 4.81}, "chief_couplings": [{"pair": "Fe–Fe", "distance_Å": 6.97, "neighbours": 6, "spins": "opposed", "J_meV": -0.37}, {"pair": "Fe–Fe", "distance_Å": 6.97, "neighbours": 6, "spins": "parallel", "J_meV": -0.05}, {"pair": "Fe–Fe", "distance_Å": 9.85, "neighbours": 6, "spins": "opposed", "J_meV": -6.96}, {"pair": "Fe–Fe", "distance_Å": 12.07, "neighbours": 24, "spins": "half opposed", "J_meV": 0.07}]}, "ground_state": {"method": "r²SCAN", "program": "dft", "energy_above_hull_meV_per_atom": 0, "magnetic_order": "antiferromagnetic"}, "notes_on_the_results": {"notes": ["In this calculation it is an insulator.", "All of one atom's couplings add up to: Fe +28.8 meV. In such a sum each counts as positive where it favours this order. The model fades them out between 7 and 14 Å, and each sum is of the faded ones, though the chief couplings are given whole. Pairs that the crystal's symmetry relates have different couplings in this order, which no Heisenberg model on a rigid lattice would give. The couplings are therefore averaged for all but the magnons, and then add up to: Fe +26.8 meV. In the model, parallel spins lie 28 meV per spin above this order, with the structure held.", "In the model this order is stable against every small turn, so no spiral, canting or other order lies lower.", "The order's stiffness depends on distant couplings, which fade out of the model between 7 and 14 Å, so the Monte Carlo's figure is rough.", "The magnons are from linear spin-wave theory without anisotropy, and long waves travel at 10 km/s. But the long waves depend too much on distant couplings for that to be given as a value.", "The response is on a k-mesh of 64 points, with a smearing of 0.05 eV.", "For Cr, Mn, Fe and Ni, r²SCAN's couplings are usually too strong (judging by Alaei et al., arXiv:2504.15764). Classical spins order too low, which partly hides that in the temperature."]}, "run_times": {"this_property": ["r²SCAN single point (28 atoms, 32 k-points, spin-polarised, light settings): 46 s on 4 vCPUs (Intel Xeon).", "r²SCAN single point with exchange couplings (28 atoms, 64 k-points, spin-polarised): 3.5 min on 16 vCPUs (Intel Xeon).", "UppASD, classical Heisenberg Monte Carlo temperature scan with the model's ground state and spin waves (2 spins and 54 couplings per cell, supercells of some thousands of spins): 81 s on 2 vCPUs (AMD EPYC).", "Together these used 62 vCPU-minutes."]}}